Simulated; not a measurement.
{"reaction": "[WO(OH)₃(H₂O)₂] + Cl⁻ + H⁺ ⇌ [WOCl(OH)₂(H₂O)₂] + H₂O", "what": "Exchange of hydroxide, oxide or water for Cl⁻, and a proton, to give W(V) with 1 × chloride, at a net charge of 0", "ligand": {"name": "chloride", "as_a_neutral_molecule": "HCl", "SMILES_without_its_movable_protons,_and_with_its_donors_numbered": "[Cl-:1]"}, "about": "An equilibrium in water at 25 °C and infinite dilution, of the sort that decides what wet etches, cleans and polishes dissolve and keep in solution. A complex here has one central atom, and is given in its lowest form found, with whatever number of bound waters that has. Ions and ligands are crossed to fill series, so many of these species would really precipitate, polymerise or react further, or form too slowly to be seen, and none of that is considered.", "series": ["Exchange of hydroxide, oxide or water for Cl⁻, and a proton, to give M(V) with 1 × chloride, at a net charge of 0", "Exchange of hydroxide, oxide or water for L, with a charge of −1, and a proton, to give W(V) with 1 × L, at a net charge of 0", "Exchange of hydroxide, oxide or water for Cl⁻, and a proton, to give W(V) with n × chloride, at a net charge of 0", "Exchange of hydroxide, oxide or water for Cl⁻, and a proton, to give W(V) with 1 × chloride, at a net charge of q"], "method": {"solvent": "There are two models of the water, both inside a continuum. The fuller one gives each solute 12 explicit outer waters, beyond any that are bound to its centre. The other has no outer waters. The continuum has no hydrogen bonds, and hydrates small or highly charged ions too weakly, so without outer waters a reaction that neutralises charge is often too favourable by many powers of ten.", "structures": "The learned potential OrbMol-v2, with a cheap continuum and corrections from DFT, searched the number of bound waters, the donors, the protons' places, the shape and the conformation. The lowest forms were then relaxed in B3LYP-D4 by PySCF, in C-PCM water with SMD's radii, with def2-SVP on H to F, def2-TZVP on heavier atoms (less the main groups' f functions), and diffuse functions on N, chalcogens and halogens. They were ranked by their free energy in ωB97M-V, the main method, less 8 kJ/mol for each bound water, which is our estimate of its gain from outer waters. The lowest was given outer waters, as were any close second and any likely form with one or two more bound waters, which may last only among outer ones. The lowest of those was then taken, by that method and the potential's vibrations, or by DFT's own where those were in doubt. It's used in every method. The model with no outer waters uses the form from which that cluster was begun, which needn't be its own lowest. Except under its clusters, a species is described below as it is with no outer waters.", "outer_waters": "The learned potential searched about 250 arrangements of the outer waters on that form, and B3LYP-D4 relaxed the whole of the likeliest cluster in which the solute keeps its protons and ligands. Its vibrations are from one-sided differences of DFT's forces, less the potential's estimate of their anharmonic error. A solute X has the chemical potential of X(H₂O)₁₂, less that of (H₂O)₁₂ at a twelfth of the liquid's concentration. One minimum so stands for the liquid's many arrangements. Bound waters may come off as it relaxes, which leaves more than 12 outer ones, and those further ones are subtracted at water's own chemical potential. The solute's conformation isn't searched again among the waters, so it may keep an inner hydrogen bond that they would really open. A free ligand, or an ion with only water's ligands, usually has the mean of two or three independent searches. Any CCSD(T) value with outer waters is ωB97M-V's, plus what CCSD(T) changes in the reaction without them, in which each proton is for this counted as H₃O⁺ less H₂O. There is none if a species has another form among the waters.", "free_energies": "All methods share the terms for nuclear motion: a rigid rotor with B3LYP-D4's unscaled harmonic vibrations, from differences of its forces, with Grimme's free-rotor entropy for modes under about 100 cm⁻¹. Small imaginary wavenumbers, which waters' nearly free turns often give, count as real. The terms include the spin's multiplicity and the symmetry number, which for a complex and its clusters is that of its donors on the nearest ideal polyhedron, halved if it's chiral and its ligand isn't. A linear complex has the whole molecule's, if that is larger. Other forms, conformers and orbital degeneracy aren't counted. Solutes are at 1 mol/L, and water is the pure liquid.", "stand_ins": "So it searched again, with a closed-shell element standing in for the centre, for the outer waters of [WO(OH)₃(H₂O)₂], and for the outer waters of [WOCl(OH)₂(H₂O)₂]. DFT relaxed both results with the real element, and the second was taken if it was clearly lower or a new form.", "energies": "Final energies are single points by PySCF, in the def2-TZVPD basis with density fitting, in SMD's continuum of water at 25 °C, with SMD18's radii for Br and I and at least 2 Å for each metal. Elements past Kr have def2's scalar-relativistic core potentials, and there is no other relativity, no spin–orbit coupling and no counterpoise correction. The second continuum is C-PCM, with 1.2 times the van der Waals radii (1.32 Å for H, and at least 2.4 Å for metals) and no surface tensions. The values in a vacuum are on the same structures. There most ions with two or more negative charges don't bind their last electrons, which only the basis holds in. Open shells are unrestricted. Several fillings of the centre's open shell were tried where its levels lie close.", "water": "With outer waters, a water molecule's chemical potential is the step from (H₂O)₁₂ to (H₂O)₁₃, by the means of about 16 searches of each. Without them, it's that of one molecule in the continuum, at 55.34 mol/L.", "protons": "With outer waters, the proton's chemical potential is calculated, as the step from (H₂O)₁₂ to H⁺(H₂O)₁₂. Without them it isn't calculated: its hydration free energy is −1112.5 kJ/mol, which Tissandier and colleagues derived from measurements (as given by Kelly, Cramer and Truhlar, J. Phys. Chem. B 111, 408).", "properties": "Charges, spins and Wiberg's bond orders are of ωB97M-V's orbitals in SMD, in intrinsic atomic orbitals that are built on the free atoms' Hartree–Fock orbitals. The frontier levels are that calculation's too, where the lowest empty one is often a diffuse state, and the dipole is about the centre of mass.", "tests": "Of 464 species that were searched again with twice the starts, 13 came out over 14 kJ/mol lower with outer waters, which is 2.5 powers of ten in a constant, and 13 as much higher. The largest fall was 25 kJ/mol. Of 925 searches of outer waters on ions that had several, 1 ended over 25 kJ/mol above their middle one, or the lower of two. Such a stray is left out, but wouldn't be noticed in a complex with a ligand, which nearly always has only one. In 189 reactions with no outer waters, ωB97M-V/def2-QZVPPD was 2.9 kJ/mol from the main method on average (4.2% of their free energies' mean size). In 189 reactions with no outer waters, ωB97M-V by Psi4 was 0.9 kJ/mol from the main method on average (1.3% of their free energies' mean size).", "runs": "The runs below include those on rival forms, whose warnings needn't apply to the forms that are used."}, "results": [{"model": "with 12 outer waters", "equation": "[WO(OH)₃(H₂O)₂] + Cl⁻ + H⁺ ⇌ [WOCl(OH)₂(H₂O)₂] + H₂O", "known_error": "We found too few measured constants of this sort to check it. As a rough guide, this is the check of our binding constants. Against 553 binding constants that were measured, or follow from measured constants, ωB97M-V's values with 12 outer waters were 2.5 powers of ten off on average (50% of their mean size), with a mean error of +1.8.", "scatter": "Independent searches of one solute's outer waters scatter by about 6 kJ/mol, which here is a standard deviation of about 1.4 in the value.", "log₁₀ K of exchange": {"ωB97M-V": 0.4, "PBE0-D3(BJ)": -0.5, "r²SCAN-D4": -1.6}, "agreement": "The 3 methods differ in sign, and span 2.0. They share the structures and the model of the water, whose errors aren't in that spread."}, {"model": "with no outer waters", "equation": "[WO(OH)₃(H₂O)₂] + Cl⁻ + H⁺ ⇌ [WOCl(OH)₂(H₂O)₂] + H₂O", "known_error": "We found too few measured constants of this sort to check it. As a rough guide, this is the check of our binding constants. Against 553 binding constants that were measured, or follow from measured constants, ωB97M-V's values with no outer waters were 9.3 powers of ten off on average (185% of their mean size), with a mean error of +9.3.", "log₁₀ K of exchange": {"ωB97M-V": 7.9, "PBE0-D3(BJ)": 11.4, "r²SCAN-D4": 10.1, "LC-ωPBE-D3(BJ)": 11.3}, "agreement": "The 4 methods agree in sign, and span 3.5, or 44% of ωB97M-V's value. They share the structures and the model of the water, whose errors aren't in that spread.", "in_another_continuum": {"ωB97M-V in C-PCM": 5.4}}], "free_energy's_parts_kJ_per_mol": {"ωB97M-V energy in a vacuum": -1482.6, "ωB97M-V SMD solvation": 282.7, "the protons' cited hydration": 1112.5, "B3LYP-D4 nuclear motion, with spin and symmetry": 42.1, "total with no outer waters": -45.3, "ωB97M-V change to the model with outer waters": 43.0, "total with 12 outer waters": -2.3}, "species": [{"species": "[WO(OH)₃(H₂O)₂]", "spin": "doublet", "spins_tried": ["doublet"], "ωB97M-V_⟨S²⟩": 0.754, "coordination_number": 6, "shape": "distorted octahedral", "opposite_each_other": ["H₂O and O", "H₂O and OH", "OH and OH"], "bonds_to_the_centre": [{"donor": "O", "B3LYP-D4_lengths_Å": [1.729], "ωB97M-V_bond_orders": [1.73]}, {"donor": "OH", "B3LYP-D4_lengths_Å": [1.953, 1.985, 1.991], "ωB97M-V_bond_orders": [0.77, 0.68, 0.67]}, {"donor": "H₂O", "B3LYP-D4_lengths_Å": [2.185, 2.422], "ωB97M-V_bond_orders": [0.32, 0.18]}], "ωB97M-V_charges_e": {"W": 1.91, "O": -0.72, "OH, on average": -0.5, "H₂O, on average": 0.16}, "ωB97M-V_spin_on_the_centre": 0.96, "most_positive_proton": {"on": "O", "ωB97M-V_charge_e": 0.447, "B3LYP-D4_bond_length_Å": 0.973}, "ωB97M-V_levels_eV": {"highest filled": -7.814, "lowest empty": 0.632}, "ωB97M-V_dipole_D": 13.62, "ωB97M-V_SMD_solvation_energy_kJ_per_mol": -193.9, "B3LYP-D4_zero_point_energy_kJ_per_mol": 240.3, "symmetry_number": 1, "searched": {"relaxations by the learned potential": 264, "constitutions ranked by DFT": 16, "forms that DFT began to relax": 6}, "other_forms": [{"form": "[WO(OH)₃(H₂O)]", "spin": "doublet", "shape": "trigonal bipyramidal", "donors": {"OH": 3, "O": 1, "H₂O": 1}, "free_energy_above_it_with_no_outer_waters_kJ_per_mol": {"ωB97M-V": -7.4, "PBE0-D3(BJ)": -13.0, "r²SCAN-D4": -7.8, "LC-ωPBE-D3(BJ)": -9.9}}], "forms_compared_with_outer_waters": {"about": "Each is from its own search, and as DFT left it. Their free energies are by ωB97M-V and the learned potential's vibrations, and are unsure by about 10 kJ/mol. ", "forms": [{"form": "[WO(OH)₃(H₂O)₂]", "spin": "doublet", "shape": "octahedral", "donors": {"O": 1, "OH": 3, "H₂O": 2}, "free_energy_kJ_per_mol": 0}, {"form": "[WO(OH)₃(H₂O)]", "spin": "doublet", "shape": "trigonal bipyramidal", "donors": {"OH": 3, "O": 1, "H₂O": 1}, "free_energy_kJ_per_mol": 18}]}, "its_clusters_with_outer_waters": [{"hydrogen_bonds_given_to_the_outer_waters": 7, "hydrogen_bonds_taken_from_them": 5, "ωB97M-V_charge_on_them_e": 0.14, "B3LYP-D4_bonds_to_the_centre_Å": {"O": [1.739], "OH": [1.958, 1.996, 2.005], "H₂O": [2.163, 2.355]}, "ωB97M-V_chemical_potential_less_that_with_no_outer_waters_kJ_per_mol": -19.6}, {"hydrogen_bonds_given_to_the_outer_waters": 7, "hydrogen_bonds_taken_from_them": 6, "ωB97M-V_charge_on_them_e": 0.01, "B3LYP-D4_bonds_to_the_centre_Å": {"O": [1.724], "OH": [1.959, 2.006, 2.019], "H₂O": [2.142, 2.411]}, "ωB97M-V_chemical_potential_less_that_with_no_outer_waters_kJ_per_mol": -17.7}]}, {"species": "Cl⁻", "spin": "singlet", "ωB97M-V_most_negative_donor's_charge_e": -1.0, "ωB97M-V_levels_eV": {"highest filled": -8.9, "lowest empty": 2.17}, "ωB97M-V_dipole_D": 0.0, "ωB97M-V_SMD_solvation_energy_kJ_per_mol": -269.7, "B3LYP-D4_zero_point_energy_kJ_per_mol": 0.0, "symmetry_number": 1, "its_clusters_with_outer_waters": [{"hydrogen_bonds_given_to_the_outer_waters": 0, "hydrogen_bonds_taken_from_them": 4, "ωB97M-V_charge_on_them_e": -0.25, "ωB97M-V_chemical_potential_less_that_with_no_outer_waters_kJ_per_mol": -32.2}, {"hydrogen_bonds_given_to_the_outer_waters": 0, "hydrogen_bonds_taken_from_them": 4, "ωB97M-V_charge_on_them_e": -0.27, "ωB97M-V_chemical_potential_less_that_with_no_outer_waters_kJ_per_mol": -30.5}, {"hydrogen_bonds_given_to_the_outer_waters": 0, "hydrogen_bonds_taken_from_them": 4, "ωB97M-V_charge_on_them_e": -0.26, "ωB97M-V_chemical_potential_less_that_with_no_outer_waters_kJ_per_mol": -31.9}]}, {"species": "[WOCl(OH)₂(H₂O)₂]", "spin": "doublet", "spins_tried": ["doublet"], "ωB97M-V_⟨S²⟩": 0.755, "coordination_number": 6, "shape": "distorted octahedral", "opposite_each_other": ["Cl and OH", "H₂O and O", "H₂O and OH"], "bonds_to_the_centre": [{"donor": "Cl", "B3LYP-D4_lengths_Å": [2.437], "ωB97M-V_bond_orders": [0.58]}, {"donor": "O", "B3LYP-D4_lengths_Å": [1.719], "ωB97M-V_bond_orders": [1.8]}, {"donor": "OH", "B3LYP-D4_lengths_Å": [1.945, 1.954], "ωB97M-V_bond_orders": [0.79, 0.74]}, {"donor": "H₂O", "B3LYP-D4_lengths_Å": [2.19, 2.371], "ωB97M-V_bond_orders": [0.32, 0.2]}], "ωB97M-V_charges_e": {"W": 1.8, "Cl": -0.56, "H₂O, on average": 0.17, "OH, on average": -0.45, "O": -0.67}, "ωB97M-V_spin_on_the_centre": 0.96, "most_positive_proton": {"on": "O", "ωB97M-V_charge_e": 0.448, "B3LYP-D4_bond_length_Å": 0.974}, "ωB97M-V_levels_eV": {"highest filled": -8.158, "lowest empty": 0.315}, "ωB97M-V_dipole_D": 11.79, "ωB97M-V_SMD_solvation_energy_kJ_per_mol": -150.1, "B3LYP-D4_zero_point_energy_kJ_per_mol": 209.3, "symmetry_number": 0.5, "searched": {"relaxations by the learned potential": 132, "constitutions ranked by DFT": 8, "forms that DFT began to relax": 7}, "other_forms": [{"form": "[WOCl(OH)₂(H₂O)]", "spin": "doublet", "shape": "square pyramidal", "donors": {"Cl": 1, "OH": 2, "O": 1, "H₂O": 1}, "free_energy_above_it_with_no_outer_waters_kJ_per_mol": {"ωB97M-V": 8.3, "PBE0-D3(BJ)": 2.3, "r²SCAN-D4": 7.4, "LC-ωPBE-D3(BJ)": 5.9}}], "B3LYP-D4_harmonic_wavenumbers_cm⁻¹": "97 123 133 147 156 173 179 188 213 249 256 271 293 303 343 361 386 430 571 575 614 687 764 793 955 1564 1590 3718 3742 3753 3759 3789 3821", "B3LYP-D4_atoms_Å": "W 0.000 0.000 0.000; Cl -2.197 -1.037 -0.189; O -0.263 -0.215 -2.346; O 0.942 -1.940 -0.384; O -0.777 1.770 -0.221; O 0.196 -0.139 1.702; O 1.697 0.722 -0.646; H 0.577 -0.244 -2.835; H -0.808 -0.935 -2.704; H 1.793 -1.932 -0.858; H 0.430 -2.688 -0.738; H -1.745 1.827 -0.174; H 1.727 1.682 -0.790", "its_clusters_with_outer_waters": [{"hydrogen_bonds_given_to_the_outer_waters": 5, "hydrogen_bonds_taken_from_them": 3, "ωB97M-V_charge_on_them_e": 0.19, "B3LYP-D4_bonds_to_the_centre_Å": {"Cl": [2.468], "O": [1.72], "OH": [1.956, 1.957], "H₂O": [2.12, 2.401]}, "ωB97M-V_chemical_potential_less_that_with_no_outer_waters_kJ_per_mol": -9.2}], "the_first_cluster's_B3LYP-D4_atoms_Å": "W 0.000 0.000 0.000; Cl -2.098 -1.296 -0.100; O -0.529 0.001 -2.342; O 1.066 -1.696 -0.695; O -0.995 1.684 -0.032; O 0.315 -0.254 1.672; O 1.564 0.987 -0.637; H 0.255 0.222 -2.890; H -0.866 -0.842 -2.687; H 2.020 -1.611 -1.018; H 0.599 -2.414 -1.211; H -1.981 1.643 0.043; H 1.635 1.959 -0.473; O 2.041 0.865 -3.219; H 2.558 0.094 -3.493; H 1.980 0.829 -2.220; O -0.376 -3.541 -1.939; H -1.261 -3.263 -1.645; H -0.399 -3.461 -2.906; O 0.437 2.834 -4.310; H -0.125 2.455 -5.002; H 1.027 2.099 -4.032; O 3.898 2.818 -2.445; H 4.417 3.321 -3.091; H 3.287 2.250 -2.964; O -3.741 3.125 -2.380; H -2.760 3.274 -2.371; H -3.911 2.600 -3.176; O 2.276 3.605 -0.326; H 2.883 3.515 -1.092; H 1.644 4.332 -0.545; O -1.048 3.476 -2.083; H -0.919 2.783 -1.386; H -0.521 3.190 -2.869; O 0.364 5.482 -0.917; H 0.625 6.133 -1.585; H -0.204 4.827 -1.399; O 4.889 0.742 -0.869; H 5.849 0.657 -0.964; H 4.640 1.508 -1.436; O 2.881 2.662 2.199; H 3.507 3.273 2.613; H 2.701 3.052 1.313; O -3.758 1.665 -0.045; H -3.848 2.134 -0.911; H -3.906 0.728 -0.247; O 3.567 -1.577 -1.460; H 3.672 -1.736 -2.410; H 4.038 -0.721 -1.282"}], "run_times": ["a search by a learned potential (OrbMol-v2, with a cheap continuum), with single points by B3LYP-D4 in C-PCM water in PySCF, 2 runs (3 to 14 atoms): 18 to 159 s each on 8 vCPUs (AMD EPYC, Intel Xeon).", "relaxation of the likeliest forms by B3LYP-D4 in C-PCM water, in PySCF, 2 runs (13 to 14 atoms): 306 to 374 s each on 8 vCPUs (AMD EPYC).", "a search by a learned potential (OrbMol-v2, with a cheap continuum), with single points and forces by B3LYP-D4 in C-PCM water in PySCF, 2 runs (13 to 17 atoms): 169 to 190 s each on 8 vCPUs (AMD EPYC, Intel Xeon).", "relaxation of the likeliest forms by B3LYP-D4 in C-PCM water, in PySCF (3 atoms): 17 s on 4 vCPUs (AMD EPYC).", "vibrations by B3LYP-D4 in C-PCM water, in PySCF, 2 runs (3 to 11 atoms): 5 to 345 s each on 4 vCPUs (AMD EPYC).", "def2-TZVPD single points in PySCF, in four functionals in SMD water, and in ωB97M-V also in C-PCM and a vacuum, 10 runs (1 to 14 atoms): 9 to 456 s each on 4 vCPUs (AMD EPYC, Intel Xeon).", "vibrations by B3LYP-D4 in C-PCM water, in PySCF, 3 runs (10 to 14 atoms): 108 to 214 s each on 16 vCPUs (AMD EPYC).", "a search of outer waters by a learned potential (OrbMol-v2, with a cheap continuum), 8 runs (37 to 50 atoms): 419 to 888 s each on 32 vCPUs (AMD EPYC, Intel Xeon).", "relaxation with outer waters by B3LYP-D4 in C-PCM water, in PySCF, 13 runs (37 to 50 atoms): 310 to 2,383 s each on 16 vCPUs (AMD EPYC, Intel Xeon).", "a search of outer waters by a learned potential (OrbMol-v2, with a cheap continuum), with a closed-shell stand-in for the centre, 5 runs (47 to 50 atoms): 618 to 1,448 s each on 32 vCPUs (AMD EPYC, Intel Xeon).", "def2-TZVPD single points in PySCF, in three functionals in SMD water, 5 runs (47 to 50 atoms): 1,090 to 1,819 s each on 16 vCPUs (AMD EPYC, Intel Xeon).", "vibrations with outer waters by B3LYP-D4 in C-PCM water, in PySCF, 12 runs (37 to 50 atoms): 642 to 2,042 s each on 32 vCPUs (AMD EPYC, Intel Xeon).", "single point by B3LYP-D4 in C-PCM water, in PySCF (1 atoms): 11 s on 4 vCPUs (AMD EPYC).", "def2-TZVPD single points in PySCF, in three functionals in SMD water, 3 runs (37 atoms): 535 to 639 s each on 8 vCPUs (AMD EPYC, Intel Xeon)."]}